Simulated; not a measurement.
{"material": "amorphous Sb₃₀Se₄₁S₂₉", "nominal_atomic_percent": {"S": 29.0, "Sb": 30.0, "Se": 41.0}, "how_its_cells_were_made": "A learned potential (a NEP) cooled 6 melts of about 100 atoms (starting temperature 1200 K) at 0.7 K/ps, under 0.3 GPa, and another, PET-MAD, annealed them. VASP, in r²SCAN+rVV10 without spin, then relaxed each glass's atoms and volume at 0 K. The melts were cooled under a load, which was chosen to bring six trial glasses near their measured densities. So fast a quench leaves more disorder than a real glass has, and the composition may really crystallise or unmix.", "cell": "Number 3 of 6. One cell's values scatter about the glass's.", "atoms_in_the_cell": {"S": 29, "Sb": 30, "Se": 41}, "structure": {"method": "A learned potential's quench, last relaxed in r²SCAN+rVV10 by our DFT code.", "cubic_cell_side_angstrom": 14.216, "positions_angstrom": {"S": [[1.39, 13.58, 12.58], [0.97, 3.39, 2.28], [4.89, 7.65, 0.49], [2.4, 3.31, 12.38], [2.47, 8.73, 4.52], [8.42, 8.03, 12.67], [10.81, 12.97, 9.56], [1.46, 2.9, 7.2], [4.97, 4.01, 6.8], [7.48, 7.67, 5.56], [6.04, 3.29, 11.62], [10.89, 11.3, 1.48], [6.63, 1.61, 8.75], [4.14, 11.98, 13.97], [6.33, 0.82, 0.83], [12.11, 4.2, 5.36], [4.61, 3.91, 0.38], [1.0, 11.62, 2.35], [7.95, 1.3, 3.76], [14.04, 5.66, 13.82], [12.92, 0.78, 7.67], [9.66, 2.42, 10.23], [8.15, 12.45, 13.38], [6.61, 7.44, 8.85], [10.42, 3.2, 11.97], [11.52, 11.47, 6.63], [12.05, 12.12, 12.3], [11.7, 9.56, 9.43], [5.69, 13.13, 4.06]], "Sb": [[9.01, 12.97, 1.5], [6.37, 5.06, 13.31], [6.56, 2.81, 2.39], [2.12, 13.78, 2.72], [2.18, 11.78, 11.03], [5.26, 7.91, 6.85], [3.58, 0.1, 13.52], [10.11, 2.92, 4.33], [10.79, 13.84, 7.19], [0.3, 4.91, 7.89], [13.09, 10.73, 14.02], [8.1, 1.48, 13.44], [13.04, 13.98, 9.93], [11.36, 11.49, 4.07], [13.27, 1.44, 3.42], [5.3, 8.71, 10.5], [6.33, 10.84, 13.63], [11.29, 4.06, 7.62], [2.92, 10.13, 2.45], [3.66, 2.52, 8.39], [5.82, 0.88, 5.56], [5.57, 11.85, 8.31], [8.87, 10.53, 6.85], [7.55, 3.74, 9.74], [12.75, 6.15, 1.59], [10.53, 10.29, 11.57], [13.87, 3.17, 0.07], [3.32, 4.15, 5.0], [6.71, 7.96, 2.12], [3.41, 5.86, 1.44]], "Se": [[13.75, 3.98, 10.27], [8.77, 6.27, 11.22], [11.95, 7.38, 9.51], [0.56, 9.81, 11.82], [3.66, 5.63, 9.98], [1.3, 10.07, 5.9], [10.3, 6.55, 7.83], [1.25, 8.44, 1.06], [6.39, 0.09, 10.33], [8.36, 3.88, 0.35], [4.81, 5.88, 3.66], [3.65, 0.27, 7.09], [7.88, 12.94, 7.29], [11.66, 3.8, 1.38], [4.15, 1.98, 3.74], [11.78, 8.65, 13.19], [0.49, 5.35, 3.21], [2.11, 6.66, 8.53], [0.8, 0.19, 4.83], [8.75, 5.11, 3.63], [9.19, 2.72, 6.78], [12.38, 8.1, 5.32], [3.6, 9.6, 8.82], [0.6, 12.28, 9.04], [10.93, 5.35, 11.54], [6.08, 10.31, 6.19], [3.67, 12.3, 4.4], [9.07, 10.45, 4.26], [11.07, 14.05, 4.02], [2.36, 5.45, 11.99], [6.61, 10.54, 1.98], [10.27, 0.74, 0.46], [8.15, 5.61, 5.89], [4.09, 0.15, 10.9], [1.03, 2.34, 10.8], [6.91, 10.78, 10.3], [14.19, 8.62, 7.03], [2.2, 8.68, 13.13], [13.06, 9.46, 3.67], [13.87, 0.37, 1.19], [8.8, 7.47, 0.54]]}}, "density": {"method": "The volume that VASP's r²SCAN+rVV10 gave after the learned potential's quench.", "known_error": "It was about 4% under the measured density in 32 chalcogenide glasses and films.", "g_per_cm3": 4.52}, "thermal_conductivity": {"method": "Calculated by the harmonic theory of Allen and Feldman, in r²SCAN+rVV10 without spin, by our plane-wave PAW DFT code. That relaxed the cell's atoms again at its volume, to 0.003 eV/Å, and found its force constants by perturbation theory, at 300 eV and Γ. They were interpolated to 4×4×4 wavevectors, with the long-ranged forces of the Born charges. A mode's diffusivity sums its couplings to the others by the heat flux, and we gave that sum's delta function a Gaussian's standard deviation of 0.4 meV, which is four spacings of the lower half of the modes. The modes have Bose–Einstein statistics, and the structure is frozen at every temperature. Anharmonicity, the long free paths of sound waves, any electrons' heat and a film's interfaces are left out.", "known_error": "It usually reads low, and it failed its check on changes. For about 35 chalcogenide glasses and films at room temperature, it gave a median of about 0.75 of the measured value, and 0.6 to 1.15 for eight in ten. Most bulk selenides read about 0.7, as did Ge₂Sb₂Te₅, the best-measured film, while one laboratory's films and two Te-rich glasses mostly read high. It followed the changes among bulk Ge–Ga–Se glasses, but among like tellurides it did worse than assuming none. Other temperatures are unchecked, and many such glasses soften or crystallise below 600 K.", "at_300_k_w_per_m_k": 0.147, "along_x_y_and_z_at_300_k_w_per_m_k": [0.14, 0.144, 0.157], "by_temperature_w_per_m_k": {"100 K": 0.131, "150 K": 0.14, "200 K": 0.144, "250 K": 0.146, "300 K": 0.147, "400 K": 0.148, "500 K": 0.149, "600 K": 0.149}}, "run_times": ["r²SCAN+rVV10 relaxation, perturbation theory with a field and Allen–Feldman sums in our DFT code (100 atoms): 1,162 s on 16 vCPUs (AMD EPYC)."]}